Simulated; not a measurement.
{"film": "amorphous In–Ga–Zn oxide (In:Ga:Zn = 1:4:1)", "defect": "a proton", "series": "Protons in whole cells of amorphous In–Ga–Zn oxides, from film to film", "method": "Plane-wave PAW DFT in our DFT code, at the one k-point (¼, ¼, ¼) and at the film's own fixed lattice. r²SCAN found the structures, with the middle of a smooth cutoff at 330 eV in the searches and then at 540 eV. HSE06, DD-PBE0 and HISS are single points at those structures, at 510 eV. DD-PBE0 has 1/ε∞ = 0.294 of exact exchange, by the film's calculated ε∞, and HISS is a double range-separated hybrid. An even number of electrons was relaxed without spin, and then tested for a lower magnetic state in r²SCAN, but not in the hybrids. \"HSE06, relaxed\" has each structure converged again in HSE06. The search alone was at the k-point (½, ½, ½). A site is named by the metals about its O in the perfect film. The proton was relaxed from three starts on every O, and from more on the lower ones, with no anneal of the film. The hydride was relaxed in holes throughout the cell, and again about the lowest. A minimum or a hop wasn't kept if its atoms that move over 0.5 Å are 20 or more, and form a chain across the cell, and so join their own images. A glass can relax for good when it's disturbed. So at low or limiting minima the defect was undone and the film relaxed, and any gain of over 0.05 eV was added back there, and at each minimum that is nearer to that film than to the first. That test can miss a gain, so a low site may still owe some of its depth to one. It can also find a gain that a form hadn't taken, which puts that form too high. At −1, H was also searched throughout the cell as a hydroxyl beside two electrons that metals trap, mostly by drawing two metals together as the O between them made way. That search was at (¼, ¼, ¼), and passed over any form whose undoing left the glass itself lower. Each such form has its own correction for images. It had no hops, so how fast it arises is unknown. Hops between those minima were then tried in rounds, the likeliest to carry the flow first, by nudged elastic bands or from guessed saddles, and each saddle was converged and relaxed down both sides. It gets the lesser of their gains, and lies no lower than either. A converged elastic band also joins its own ends, at its top, and a low one that failed to was run longer, with twice the images. A band can step over a narrow saddle or a gain, or pass through a minimum or a hop that spans the cell, and so may join its ends too low. The search paired only minima whose O lie within 3.5 Å in the perfect film, and tried at most two hops between two O. But the film can shift two O together, so a last stage also allowed pairs whose O lie further apart, and any hop that was guessed to be low. It tried those that were likely to lower the way across, in up to six rounds. The long-range barrier is the top of the lowest way that was found from a site to its own periodic image, over the cell's lowest site, without the zero-point energy. The diffusivity D is that of one defect in equilibrium on the whole periodic network, as the mean of three axes. The search aims at the lowest way in any direction, so D is often that of one channel, which repeats from cell to cell. Rates are from harmonic transition-state theory with quantum modes and no thermal expansion, times Skodje and Truhlar's tunnelling factor for a parabolic barrier. A prefactor is one saddle's rate divided by exp(−barrier/kT), so it includes the zero-point energy, which the barrier leaves out. Every method's rate has r²SCAN's prefactor, in which any other mode within 15 cm⁻¹ of zero counts as 15. The modes are the whole cell's, at the search's settings. A site's share of the time includes its vibrations' free energy, and a rate from the lowest site counts only for that site's share. Only the sites and saddles that matter most were converged at 540 eV, and have their own hybrids and modes. The rest keep the search's energies, moved as those moved on average, though a hybrid can reorder them by a few tenths of an eV. A linear fit of ours, of the hybrids' energies to interatomic distances, then picked any further minima of charge +1 that a hybrid might put under the lowest, and up to three of those were converged too. One was passed over if it lay in another relaxed film, or if its own or a neighbour's undoing showed a gain in r²SCAN, or by that fit one of over half its depth in a hybrid. No value is the fit's. It also picked saddles to converge, where their assumed heights made a hybrid's way across seem too low or too high. A step's free energy is never taken as lower than that of either end. Where unconverged minima more than halved D in that way, the weightiest were converged too. A missed hop would make D too low, and a missed deeper site too high. A real film also has rarer and deeper sites than one cell, and other defects that trap, so fewer defects should move more slowly there. A formation energy has the Fermi level at the same method's conduction edge, with the atoms at rest, counts O from ½O₂ and H from ½H₂, and has Kumagai and Oba's correction for a charge's images, as the mean over the cell's converged structures at that charge. The level is the Fermi level at which the lowest forms that were found at the two charges tie, wherever they lie in the cell. It's counted from that edge, so one in the gap is negative. D at the edge is for the Fermi level at the conduction edge, if the proton freely becomes the cell's lowest hydride or, where that was searched, its lowest hydroxyl beside two trapped electrons, which are assumed not to move. It counts H's own three modes in each. A hydride can in fact hop, which may raise it by several decades where the (+1/−1) level is in the gap, while a lower form at −1 would lower it. In, Ga and Zn count as bonded to O within 2.65, 2.35 and 2.5 Å, and to H within 2.45, 2.2 and 2.25. A bond to O is broken or made if it passes that by 0.15 Å on both sides.", "film's_making": "The film is modelled by 8 cubic, periodic and stoichiometric cells of 174 atoms, with no surface and no hydrogen of their own. A learned potential cooled each from a melt, at 10 K/ps from 1,900 to 700 K, at no pressure. r²SCAN relaxed the cells to zero pressure, though a cube keeps a shear stress of about 1 GPa, and aged them: it put a vacancy (neutral, and +2) or a proton at each O, or a hydride beside each metal atom, relaxed, undid that and relaxed again, and kept any form that was over 0.04 eV lower with no O–O or metal–metal bond. A wider search can still find lower ones. A sputtered or ALD film isn't made so, and its structure may differ.", "known_errors": "In six cells of different compositions, r²SCAN's search went on with more starts at every O and about 70% more hops, but within its limits on which minima it pairs. That moved the barrier by at most 0.04 eV (3%), and D at 300 °C by at most 0.4 of a decade. An anneal by a learned potential, of 32 ps at up to 900 K, then led to a deeper site in two, by 0.12 and 0.18 eV (9 and 15% of the barrier, and about a decade in D), or in all six, by up to 0.5, if changes that span the cell count. In 14 cells the lowest site and the two weightiest saddles were converged again in a cell eight times as large, in r²SCAN at the lower cutoff and with no new search. The heights of 27 saddles moved by 0.12 eV (root mean square; 9% of the mean barrier), and by up to 0.3, while 1 didn't converge. None of those cells was of lowered density. Some of a site's depth in a hybrid may be a gain of the film's that r²SCAN lacks. The remaining tests were of single hops in such films. At the full cutoff and with opposite finite differences, 12 hops' r²SCAN prefactors moved by 0.08 of a decade (root mean square; 20%), but the harmonic approximation itself wasn't tested. At the same structures, 31 r²SCAN barriers differed in VASP by 0.05 eV (root mean square; 6%). Against the RPA at the same structures, 36 barriers of defects with H were on average 12% lower in r²SCAN, and 7 to 8% in HSE06 and DD-PBE0, while HISS's scattered by 12%. For 24 of bare vacancies, the root mean square difference was 5% in HSE06 and DD-PBE0, 10% in r²SCAN and 14% in HISS.", "lab_check": "For H⁺ in crystalline In₂O₃, HSE06's diffusivity at 450 °C was 6 times the measured one, within our bar of 30 times, but its activation energy was 44% (0.21 eV) too high, which misses our bar of 25%. In amorphous InGaZnO₄, HSE06's diffusivity (a geometric mean of eight cells) was off from four measured ones by a factor of 12 (from the logarithms' root mean square), within the bar of 30, being about 12 times too low at 100 °C and 19 times too high at 400. Its activation energy was 54% (0.44 eV) over the slope through those four, which misses the bar of 25%, and the other methods' were 46 to 68% over. The search was widened after the first comparison, in which HSE06 had a factor of 14 and 61%. The four are from one study, by way of a later paper's figure, of films rich in H whose ratio we took to be 1:1:1, and don't lie on one line: deuterium's slope up to 200 °C is 0.89 eV, and H's from 300 °C is 1.29. In crystalline ZnO, where we set no bar as measured slopes disagree, HSE06's diffusivity at 300 °C was about 85 times two measured ones, which traps may lower. Models of films' anneals and transistors' drift that were built on like calculations have missed their tests against measurements.", "cell": {"name": "cell 7", "atoms": "In12 Ga48 Zn12 O102", "side_Å": 12.89, "film's_density_g/cm³": 5.53, "defects_per_cm³": "5e+20"}, "search": "456 relaxations and 379 tried hops (19 of them in the last stage) gave 370 minima and 244 saddles that were kept. Of those, 5 sites and 12 tops were converged at 540 eV and kept, which in r²SCAN at 300 °C have 99% of the defect's time and 80% of the resistance. The main ones are given.", "lowest_sites": [{"site": "O 158 (InGaZn)", "hydrogen": [{"nearest_O_Å": 0.971, "next_O_Å": 2.42, "between_those_O_Å": 3.22, "nearest_O's_metals": "Ga at 1.87 Å (4 O), In at 2.25 Å (6 O)", "Bader_charge_e": 0.61}], "film's_change": {"furthest_move": "O by 0.67 Å", "move_over_0.5_Å": "1 O", "bonds_broken": "2 Ga–O and 1 Zn–O", "bonds_made": "1 Ga–O"}, "over_the_lowest_eV": {"r²SCAN": 0.0, "HSE06": 0.02, "DD-PBE0": 0.02, "HISS": 0.05, "HSE06, relaxed": 0.02}, "share_of_the_defect's_time_in_r²SCAN": {"100 °C": "22%", "400 °C": "18%"}}, {"site": "O 158 (InGaZn)", "hydrogen": [{"nearest_O_Å": 0.971, "next_O_Å": 2.42, "between_those_O_Å": 3.23, "nearest_O's_metals": "Ga at 1.86 Å (4 O), In at 2.27 Å (6 O)", "Bader_charge_e": 0.61}], "film's_change": {"furthest_move": "O by 0.67 Å", "move_over_0.5_Å": "1 O", "bonds_broken": "1 Ga–O and 1 Zn–O"}, "over_the_lowest_eV": {"r²SCAN": 0.01, "HSE06": 0.05, "DD-PBE0": 0.07, "HISS": 0.12, "HSE06, relaxed": 0.06}, "share_of_the_defect's_time_in_r²SCAN": {"100 °C": "17%", "400 °C": "14%"}}, {"site": "O 158 (InGaZn)", "hydrogen": [{"nearest_O_Å": 0.971, "next_O_Å": 2.41, "between_those_O_Å": 3.22, "nearest_O's_metals": "Ga at 1.87 Å (4 O), In at 2.26 Å (6 O)", "Bader_charge_e": 0.61}], "film's_change": {"furthest_move": "O by 0.67 Å", "move_over_0.5_Å": "2 O", "bonds_broken": "1 In–O, 2 Ga–O and 1 Zn–O", "bonds_made": "1 Ga–O"}, "over_the_lowest_eV": {"r²SCAN": 0.01, "HSE06": 0.0, "DD-PBE0": 0.0, "HISS": 0.0, "HSE06, relaxed": 0.0}, "share_of_the_defect's_time_in_r²SCAN": {"100 °C": "26%", "400 °C": "24%"}}], "lowest_way_across_in_r²SCAN": {"steps": 24, "sites": "O 89 (Ga2), O 150 (Ga3Zn), O 135 (Ga3), O 169 (InGaZn), O 158 (InGaZn), O 108 (GaZn2), O 80 (In2GaZn), O 143 (InGaZn), O 89 (Ga2)"}, "limiting_steps": [{"step": "the proton moves to another O, with its O–H bond whole at the top", "top": "a saddle", "sites": ["Ga3", "InGaZn"], "H_moves_Å": 2.34, "film's_change": {"furthest_move": "Zn by 1.49 Å", "move_over_0.5_Å": "2 Zn, 3 O and 2 Ga", "bonds_broken": "2 Ga–O and 2 Zn–O", "bonds_made": "1 In–O, 4 Ga–O and 2 Zn–O"}, "hydrogen": [{"nearest_O_Å": 0.974, "next_O_Å": 1.98, "between_those_O_Å": 2.9, "nearest_O's_metals": "Ga at 1.97 Å (6 O), In at 2.11 Å (5 O)", "Bader_charge_e": 0.59}], "atoms_within_3.5_Å_of_the_moving_H_xyz": "H 0.00 0.00 0.00; O 0.31 -0.92 0.01; O -1.32 1.48 -0.04; O 1.30 1.36 0.85; Zn -1.81 0.10 -1.34; Ga 2.19 -0.43 0.38; In -0.16 -1.53 1.97; Ga -0.09 2.54 0.98; O 2.25 0.40 -1.66; O -0.67 0.48 -2.82; O -2.27 -1.71 -1.10; O 1.93 -1.02 2.27; Ga 1.01 1.22 -2.82; O -0.34 0.13 3.34", "imaginary_wavenumber_cm⁻¹": 79, "over_the_lowest_site_eV": {"r²SCAN": 1.19, "HSE06": 1.25, "DD-PBE0": 1.29, "HISS": 1.45, "HSE06, relaxed": 1.26}, "prefactor_from_r²SCAN's_lowest_site_THz": {"100 °C": 11.0, "200 °C": 9.8, "300 °C": 9.3, "400 °C": 9.0}, "share_of_the_network's_resistance_in_r²SCAN": {"100 °C": "29%", "400 °C": "34%"}, "sets_the_barrier_in": ["HSE06", "DD-PBE0", "HISS", "HSE06, relaxed"]}, {"step": "the proton moves to another O", "top": "a shallow minimum, from which the path falls with no saddle", "sites": ["InGaZn", "Ga2"], "H_moves_Å": 0.7, "film's_change": {"furthest_move": "O by 0.50 Å"}, "hydrogen": [{"nearest_O_Å": 1.04, "next_O_Å": 1.52, "between_those_O_Å": 2.5, "nearest_O's_metals": "Ga at 1.91 Å (5 O), Ga at 1.91 Å (5 O)", "Bader_charge_e": 0.64}], "atoms_within_3.5_Å_of_the_moving_H_xyz": "H 0.00 0.00 0.00; O -0.82 -0.61 0.21; O 0.72 1.23 -0.52; Ga -1.80 0.75 1.13; Ga 0.54 0.91 -2.23; O -0.21 1.33 2.11; Ga -0.70 -2.22 1.22; O 1.16 -1.74 1.75; O 2.35 -1.05 -1.23; In 1.19 2.49 1.00; Zn -0.18 -2.33 -1.84; O -0.05 -0.73 -2.91; Ga 2.48 -1.81 0.39; O -2.26 2.31 0.23; O 2.52 1.12 1.79; O -0.18 -3.45 -0.20", "over_the_lowest_site_eV": {"r²SCAN": 1.19, "HSE06": 1.21, "DD-PBE0": 1.21, "HISS": 1.2, "HSE06, relaxed": 1.22}, "share_of_the_network's_resistance_in_r²SCAN": {"100 °C": "22%", "400 °C": "12%"}, "sets_the_barrier_in": ["r²SCAN"]}, {"step": "the film rearranges about the defect", "top": "a shallow minimum, from which the path falls with no saddle", "sites": ["Ga2"], "H_moves_Å": 0.46, "film's_change": {"furthest_move": "O by 1.04 Å", "move_over_0.5_Å": "1 O", "bonds_broken": "1 Zn–O"}, "hydrogen": [{"nearest_O_Å": 1.04, "next_O_Å": 1.52, "between_those_O_Å": 2.5, "nearest_O's_metals": "Ga at 1.91 Å (5 O), Ga at 1.91 Å (5 O)", "Bader_charge_e": 0.64}], "atoms_within_3.5_Å_of_the_moving_H_xyz": "H 0.00 0.00 0.00; O -0.82 -0.61 0.21; O 0.72 1.23 -0.52; Ga -1.80 0.75 1.13; Ga 0.54 0.91 -2.23; O -0.21 1.33 2.11; Ga -0.70 -2.22 1.22; O 1.16 -1.74 1.75; O 2.35 -1.05 -1.23; In 1.19 2.49 1.00; Zn -0.18 -2.33 -1.84; O -0.05 -0.73 -2.91; Ga 2.48 -1.81 0.39; O -2.26 2.31 0.23; O 2.52 1.12 1.79; O -0.18 -3.45 -0.20", "over_the_lowest_site_eV": {"r²SCAN": 1.19, "HSE06": 1.21, "DD-PBE0": 1.21, "HISS": 1.2, "HSE06, relaxed": 1.22}, "share_of_the_network's_resistance_in_r²SCAN": {"100 °C": "17%", "400 °C": "9%"}}], "long-range_barrier_eV": {"r²SCAN": 1.19, "HSE06": 1.25, "DD-PBE0": 1.29, "HISS": 1.45, "HSE06, relaxed": 1.26}, "its_range_across_methods": {"eV": 0.26, "percent_of_their_mean": 20}, "that_barrier_plus_the_lowest_site's_formation_energy_eV": {"r²SCAN": 0.39, "HSE06": 0.57, "DD-PBE0": 1.04, "HISS": 0.95, "HSE06, relaxed": 0.59}, "level_(+1/−1)_between_the_lowest_forms,_with_H⁻_alone_at_−1,_from_the_conduction_edge_eV": {"r²SCAN": 0.58, "HSE06": 0.39, "DD-PBE0": -0.09, "HISS": 0.02, "HSE06, relaxed": 0.36}, "that_level_with_the_lower_of_H⁻_and_a_hydroxyl_beside_two_trapped_electrons_eV": {"r²SCAN": 0.58, "HSE06": 0.39, "DD-PBE0": -0.09, "HISS": 0.02, "HSE06, relaxed": 0.36}, "methods_agree_on_that_one's_sign": false, "diffusivity": {"100 °C": {"log10_of_D_in_cm²/s": {"r²SCAN": -17.9, "HSE06": -18.4, "DD-PBE0": -18.8, "HISS": -20.8, "HSE06, relaxed": -18.5}, "range_in_decades": 2.9, "log10_of_D_at_the_edge": {"r²SCAN": -17.9, "HSE06": -18.4, "DD-PBE0": -22.6, "HISS": -21.8, "HSE06, relaxed": -18.5}, "proton's_over_deuteron's_in_r²SCAN": 1.3}, "200 °C": {"log10_of_D_in_cm²/s": {"r²SCAN": -14.5, "HSE06": -14.9, "DD-PBE0": -15.3, "HISS": -16.8, "HSE06, relaxed": -15.0}, "range_in_decades": 2.3, "log10_of_D_at_the_edge": {"r²SCAN": -14.5, "HSE06": -14.9, "DD-PBE0": -18.1, "HISS": -17.5, "HSE06, relaxed": -15.0}, "proton's_over_deuteron's_in_r²SCAN": 1.3}, "300 °C": {"log10_of_D_in_cm²/s": {"r²SCAN": -12.3, "HSE06": -12.7, "DD-PBE0": -12.9, "HISS": -14.1, "HSE06, relaxed": -12.7}, "range_in_decades": 1.9, "log10_of_D_at_the_edge": {"r²SCAN": -12.3, "HSE06": -12.7, "HSE06, relaxed": -12.7}, "proton's_over_deuteron's_in_r²SCAN": 1.3}, "400 °C": {"log10_of_D_in_cm²/s": {"r²SCAN": -10.7, "HSE06": -11.1, "DD-PBE0": -11.3, "HISS": -12.3, "HSE06, relaxed": -11.1}, "range_in_decades": 1.6, "log10_of_D_at_the_edge": {"r²SCAN": -10.7, "HSE06": -11.1, "DD-PBE0": -13.1, "HISS": -12.8, "HSE06, relaxed": -11.1}, "proton's_over_deuteron's_in_r²SCAN": 1.3}}, "Arrhenius_fit_of_D": {"activation_energy_eV": {"r²SCAN": 1.19, "HSE06": 1.22, "DD-PBE0": 1.25, "HISS": 1.41, "HSE06, relaxed": 1.22}, "log10_of_D0_in_cm²/s": {"r²SCAN": -1.8, "HSE06": -2.0, "DD-PBE0": -2.0, "HISS": -1.7, "HSE06, relaxed": -2.0}}, "notes": ["The defect was undone at 62 minima of charge +1, and the film gained under 0.05 eV at each."], "run_times": ["rough r²SCAN relaxations of a search, in our DFT code, 5 runs (174 atoms): 32 to 98 s each on 8 vCPUs (AMD EPYC, Intel Xeon).", "rough r²SCAN searches for saddles, from guesses or nudged elastic bands, with their descents, in our DFT code, 120 runs (175 atoms): 15 to 110 s each on one H200.", "rough r²SCAN relaxations of a search, in our DFT code, 63 runs (174 atoms): 7 to 21 s each on one H200.", "rough r²SCAN searches for saddles, from guesses or nudged elastic bands, with their descents, in our DFT code, 19 runs (175 atoms): 63 to 553 s each on 8 vCPUs (AMD EPYC, Intel Xeon).", "r²SCAN relaxation and single point, in our DFT code, 5 runs (175 atoms): 12 to 13 s each on one H200.", "single points in HSE06, DD-PBE0, HISS, with the search for lower states, in our DFT code, 15 runs (175 atoms): 37 to 53 s each on one H200.", "HSE06 relaxation and single point, in our DFT code, 5 runs (175 atoms): 21 to 26 s each on one H200.", "the whole cell's rough r²SCAN force constants, by finite differences, in our DFT code, 15 runs (175 atoms): 118 to 159 s each on one H200.", "r²SCAN saddle search and single point, in our DFT code, 10 runs (175 atoms): 13 to 26 s each on one H200.", "HSE06 saddle search and single point, in our DFT code, 10 runs (175 atoms): 24 to 44 s each on one H200.", "the molecule H₂ in each method, in our DFT code (2 atoms): 68 s on one H200.", "r²SCAN relaxation and single point, in our DFT code, 2 runs (175 atoms): 225 s each on 8 vCPUs (Intel Xeon).", "single points in HSE06, DD-PBE0, HISS, with the search for lower states, in our DFT code, 2 runs (175 atoms): 44 to 50 s each on one H100.", "HSE06 relaxation and single point, in our DFT code, 2 runs (175 atoms): 26 to 28 s each on one H100."]}